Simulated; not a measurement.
{"formula": "Mn9Fe4Ga11", "space_group": "Cmmm", "property": "orbital make-up of the electronic states", "method": {"name": "r²SCAN, with Löwdin's projections of the states", "program": "our DFT code", "known_error": "In our tests on 61 crystals, our DFT code and VASP agreed within 0.05 eV on a centre and 1 point on a share nine times in ten, but another choice of orbitals often changes a share by 10 to 60% of itself, and typically moves a centre by 0.1 eV, or by 0.3 for an early metal's d and 0.7 for a metal's p."}, "notes": ["Our DFT code projects the states on free atoms' orbitals, made orthogonal by Löwdin's method, and our own script averages over energy, so counts and shares are approximate.", "A shell's centre is the mean energy of the middle 80% of its filled states, over all its element's atoms, and its marks are the means around their 10% and 90% points. Its count includes its share of the bonds, so a formally empty shell has one too.", "Energies are from the Fermi level, and states are counted down to −12 eV, or −17 for Ga 4s and Ga 4p. A shell may have gaps between its marks, so its centre is a mean and needn't be a level. Weight in a distant band can pull a mark far out, and the centre too.", "Densities of states are of both spins, and are converged to about 5%, except beside narrow peaks and in dips. Those at the Fermi level are averaged over about 0.1 eV, so beside a steep edge they take in its tail.", "The rest of the states lies in shells that aren't named, such as most elements' outer s, or in no orbital, as between the atoms. Most metals' empty p shells aren't projected on, so their neighbours' counts and shares take in part of that weight.", "The remaining notes are on the crystal's structure and ground state.", "r²SCAN puts the magnetic metals Cr, Fe and Co too low in energy beside many of their compounds, so one that has been made can seem unstable, most of all where that element is among its competing phases.", "r²SCAN can give a metal moments that are too large, or that the real one lacks, and can choose the wrong order.", "r²SCAN's large moments on Mn made several metals' volumes over 5% too large in our tests."], "caution": "The crystal's structure or ground state is in some doubt; see the notes after the results.", "values": {"filled_shells": {"Mn 3d": {"electrons_per_atom": 5.7, "centre_eV": -2.72, "lower_mark_eV": -4.5, "upper_mark_eV": -0.9}, "Fe 3d": {"electrons_per_atom": 6.8, "centre_eV": -2.71, "lower_mark_eV": -4.5, "upper_mark_eV": -0.9}, "Ga 4s": {"electrons_per_atom": 1.1, "centre_eV": -7.44, "lower_mark_eV": -10.4, "upper_mark_eV": -3.0}, "Ga 4p": {"electrons_per_atom": 2.6, "centre_eV": -4.01, "lower_mark_eV": -8.4, "upper_mark_eV": -1.0}}, "states_at_the_fermi_level_per_eV_per_atom": 0.53, "mean_states_per_eV_per_atom_in_ranges_from_the_fermi_level": {"−1.5 to 0 eV": 0.61, "−0.3 to 0 eV": 0.43, "0 to 0.3 eV": 0.6, "0 to 1.5 eV": 0.58}, "shares_at_the_fermi_level_percent": {"Mn 3d": 50, "Fe 3d": 20, "Ga 4p": 20, "Ga 4s": 3, "the rest": 8}, "states_at_the_fermi_level_per_eV_per_atom_of_its_element": {"Mn 3d": 0.7, "Fe 3d": 0.63, "Ga 4s": 0.03, "Ga 4p": 0.23}}, "structure": {"cell": {"a": 12.468, "b": 19.78, "c": 2.719}, "sites": [["Mn", "2a", 0, 0, 0], ["Mn", "8p", 0.109, 0.2215, 0], ["Mn", "8p", 0.1139, 0.4113, 0], ["Fe", "8p", 0.1743, 0.0962, 0], ["Ga", "2c", 0.5, 0, 0.5], ["Ga", "4h", 0.2561, 0, 0.5], ["Ga", "4j", 0, 0.1213, 0.5], ["Ga", "4j", 0, 0.3181, 0.5], ["Ga", "8q", 0.2184, 0.316, 0.5]], "relaxed_in": "r²SCAN", "starting_structure": "a calculated one from the Alexandria database"}, "ground_state": {"method": "r²SCAN", "program": "our DFT code", "energy_above_hull_meV_per_atom": 91, "magnetic_order": "ferrimagnetic", "kind_of_order_is_decided_in_this_method": false}, "notes_on_the_results": {"notes": ["Within 1.5 eV of the Fermi level the density of states, per eV and atom and averaged over about 0.1 eV, is highest (0.86) at the upper end of that range. Within 1.5 eV of the Fermi level it is lowest (0.34) at +0.75 eV.", "The remaining notes are on the crystal's structure and ground state.", "The magnetic order is undecided, since the lowest states are too close to rank with confidence.", "In its magnetic order, a distortion shifts atoms by up to 0.03 Å, which is averaged out in the structure that is given."]}, "run_times": {"this_property": ["Our DFT code, r²SCAN single point with density of states (24 atoms, 208 k-points, 1,176-point k-mesh for the density of states, spin-polarised): 8.2 min on 16 vCPUs (AMD EPYC)."]}}